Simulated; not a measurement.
{"formula": "InTe", "space_group": "Fm-3m", "property": "the optical frequencies, with the atoms that move in each", "method": {"name": "lattice dynamics at Γ, starting from the crystal as relaxed in r²SCAN", "program": "our DFT code", "run_in": "r²SCAN", "as_run": ["Our DFT code calculated the vibrations at Γ by perturbation theory in r²SCAN, for the relaxed crystal."], "in_general": "The harmonic frequencies at the zone centre of the primitive cell are calculated in the ground state's own method and magnetic order, for a metal or an insulator. They leave out the longitudinal shift, anharmonicity and the rest of the zone, so they can't show that a crystal is stable. Against 15 or more crystals' measurements, r²SCAN's and HSE06's highest frequency was typically 2 or 3% off, more if soft. Our DFT code gives the force constants, or VASP the forces on displaced atoms, from which our own scripts take them. The scripts impose the crystal's symmetry and the acoustic sum rule, and find the modes."}, "notes": ["Our DFT code calculated the vibrations at Γ by perturbation theory in r²SCAN, for the relaxed crystal."], "values": {"lowest_optical_vibration_at_Γ_in_cm⁻¹": 82, "highest_vibration_at_Γ_without_the_longitudinal_shift_in_cm⁻¹": 82}, "structure": {"cell": {"a": 6.23}, "sites": [["In", "4a", 0, 0, 0], ["Te", "4b", 0.5, 0.5, 0.5]], "relaxed_in": "r²SCAN", "starting_structure": "a measured one from the Crystallography Open Database"}, "notes_on_the_results": {"notes": ["Optical vibrations at Γ in cm⁻¹: 82 (×3). Its kinetic energy is 53% In and 47% Te.", "Each element's frequency in cm⁻¹, if one of its atoms moved in every primitive cell, all in step, with the other atoms held, as a root mean square over sites and directions: In 59 and Te 56. The root mean square of all the frequencies at Γ, with the three acoustic ones as zero, is 58 cm⁻¹."]}, "run_times": {"this_calculation": ["Our DFT code, r²SCAN DFPT Γ-point phonons with their ground state (2 atoms, 15×15×15 k-mesh): 69 s on 16 vCPUs (Intel Xeon)."]}}